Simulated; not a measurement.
{"kind": "a ferroelectric domain wall in a random alloy", "material": "Al₀.₆₆₇Sc₀.₁₆₇Ga₀.₁₆₇N", "phase": "wurtzite (P6₃mc), whose non-polar parent has flat hexagonal layers. That phase is assumed, and needn't be the stable one, nor switch in practice", "condition": "on its own relaxed lattice", "wall": "180° wall on (11-20), the armchair inversion boundary", "method": "Plane-wave PAW DFT at 0 K, with no applied field and no zero-point energy, in the DFT code, whose builds are named with the runs below. The main method is r²SCAN+rVV10, on whose forces the structures were relaxed. The periodic cell has 240 sites and two walls, and is 24 Å long. It holds one random arrangement (number 1), with the guests spread evenly over the planes, and its lattice is the single domain's, relaxed in the host's shape. The wall's energy is the mean of four walls, from two cells in which the domains have changed places, so that the alloy's local preference for either domain cancels. One wall was then put at four places, 1.6 Å apart, which climbing elastic bands join, with the wall held flat, so that all the rows of atoms in one plane reverse together. A wall that moves row by row meets lower barriers. The learned potential PET-MAD proposed starts and steps. It relaxed 6 shaken copies of each single domain, 11 of each place of the wall and several starting paths for each band, and DFT tried the lowest. A copy of a single domain in which a row had reversed wasn't counted, though in a rich alloy one can be lower. The values in r²SCAN, PBEsol, LDA and HSE06 are single points on the main method's structures, stretched as each one's lattice of the pure host is, which tend to agree better than separate relaxations would. In a rich alloy the pure host's stretch leaves the other methods under stress. The DFT code's energies are on a shifted 2×2×1 k-mesh, at a cutoff of 540 eV (510 in HSE06). Its search for lower electronic states was on for each of those points, which were closed shells, without spin.", "numerical_checks": "One arrangement in a small cell is only a sample. Along one series of AlScN the wall's energy strayed from a smooth trend by up to about 20%. Barriers hold only for the cell that is named, since in AlN eight lone defects' effects on one changed by 100% of their mean size, on average, in a cell of twice the area.", "series": ["The 180° wall on (11-20), the armchair inversion boundary, in AlN alloyed with Sc and Ga in the ratio 1:1, in arrangement 1, changing the share of its Al that is replaced", "The 180° wall on (11-20), the armchair inversion boundary, in AlN with about 33% of its Al replaced, in arrangement 1, changing the guests"], "lab_check": "No measured barrier or binding energy was found, nor any directly measured wall energy, so those are unchecked. The main method met five of six marks on walls' structure and gap, which were set beforehand. At GaN's (10-10) wall one domain's Ga layers lie 7.5 pm along c from the other's N layers, against a measured 8 ± 1 (7% less), and the wall expands by 4.7 pm, against 0 ± 4, which is the miss (1.7% of the planes' spacing; Labat et al., doi:10.1021/acsnano.5b03857). That plane is lower than (11-20), as is seen. The gap there is unchanged within 0.4%, where luminescence suggests a fall of 0.55% (arXiv:1607.04036). That met its mark only barely, so small changes of a gap shouldn't be trusted. In GaN with 31% Sc, the steps between facing columns are 2% larger for the metals, and 15% smaller for N, than those imaged in a film that its authors modelled at that share (arXiv:2312.08645).", "wall_energy_mJ_per_m2": {"r²SCAN+rVV10": 267, "r²SCAN": 254, "PBEsol": 252, "LDA": 266, "HSE06": 253}, "mean_barrier_of_the_three_steps_in_both_directions_mJ_per_m2": {"r²SCAN+rVV10": 254, "r²SCAN": 255, "PBEsol": 229, "LDA": 241, "HSE06": 252}, "agreement": "The methods agree on the sign of the wall's energy, and span 6% of the largest value. The methods agree on the sign of the mean barrier to one step of the wall, and span 10% of the largest value.", "frame": "The wall lies in the xy plane, with the domain A above it and B below, and a step moves it upwards, so that B grows. From the non-polar parent, A's cations are shifted against its anions towards +x, and B's towards −x, and at a 90° wall both towards +z as well. A row is a line of atoms along x.", "steps": [{"band": 1, "cations_in_the_rows_that_reverse": {"Al": 6, "Sc": 1, "Ga": 1}, "barrier_upwards_and_downwards_eV": {"r²SCAN+rVV10": [1.811, 1.966], "r²SCAN": [1.814, 1.963], "PBEsol": [1.634, 1.779], "LDA": [1.7, 1.861], "HSE06": [1.792, 1.937]}}, {"band": 2, "cations_in_the_rows_that_reverse": {"Sc": 2, "Al": 5, "Ga": 1}, "barrier_upwards_and_downwards_eV": {"r²SCAN+rVV10": [1.698, 1.519], "r²SCAN": [1.715, 1.533], "PBEsol": [1.529, 1.386], "LDA": [1.585, 1.431], "HSE06": [1.69, 1.513]}}, {"band": 3, "cations_in_the_rows_that_reverse": {"Al": 5, "Ga": 2, "Sc": 1}, "barrier_upwards_and_downwards_eV": {"r²SCAN+rVV10": [1.746, 1.865], "r²SCAN": [1.759, 1.879], "PBEsol": [1.595, 1.686], "LDA": [1.653, 1.748], "HSE06": [1.743, 1.861]}}], "in_r²SCAN+rVV10": {"lattice_Å": {"a": 3.188, "c": 5.051}, "shift_between_the_domains_as_a_share_of_the_pure_host's": 0.991, "wall's_area_in_the_cell_Å2": 111.6, "pure_host's_wall_energy_mJ_per_m2": 299, "bonds_and_charges": {"about": "An ion's neighbours are the counter-ions within 1.27 times the mean of its three shortest bonds.", "in_a_single_domain": {"Al": {"ions_by_number_of_neighbours": {"4": 80}, "shortest_mean_longest_bond_Å": [1.852, 1.901, 1.962], "least_and_most_Bader_charge": [2.49, 2.5]}, "N": {"least_and_most_Bader_charge": [-2.5, -1.75]}, "Sc": {"ions_by_number_of_neighbours": {"4": 20}, "shortest_mean_longest_bond_Å": [2.013, 2.063, 2.141], "least_and_most_Bader_charge": [1.87, 1.9]}, "Ga": {"ions_by_number_of_neighbours": {"4": 20}, "shortest_mean_longest_bond_Å": [1.913, 1.951, 2.025], "least_and_most_Bader_charge": [1.62, 1.66]}}, "within_2.9_Å_of_the_walls": {"Al": {"ions_by_number_of_neighbours": {"4": 43}, "shortest_mean_longest_bond_Å": [1.836, 1.895, 1.98], "least_and_most_Bader_charge": [2.49, 2.5]}, "N": {"least_and_most_Bader_charge": [-2.5, -1.92]}, "Sc": {"ions_by_number_of_neighbours": {"4": 10}, "shortest_mean_longest_bond_Å": [1.996, 2.057, 2.136], "least_and_most_Bader_charge": [1.87, 1.89]}, "Ga": {"ions_by_number_of_neighbours": {"4": 11}, "shortest_mean_longest_bond_Å": [1.895, 1.948, 2.032], "least_and_most_Bader_charge": [1.63, 1.66]}}}}, "gap_on_the_k-mesh,_which_misses_Γ,_in_a_single_domain_and_with_the_walls_eV": {"r²SCAN+rVV10": [4.43, 4.3], "HSE06": [5.36, 5.22]}, "structure_in_r²SCAN+rVV10": {"about": "The atoms within 2.9 Å of the plane where the domains were joined, in Å.", "cell": [[10.101, 0.0, 0.0], [0.0, 11.044, 0.0], [-0.042, 2.775, 23.995]], "atoms": ["Al -0.241 4.543 -2.372", "Al 2.198 6.324 -2.382", "N 0.312 6.351 -2.432", "N 2.694 4.481 -2.400", "Ga -0.275 10.028 -2.451", "Al 2.251 0.863 -2.357", "N 0.347 0.867 -2.391", "N 2.860 10.136 -2.281", "Sc 4.787 4.584 -2.464", "Al 7.351 6.421 -2.360", "N 5.479 6.532 -2.325", "N 7.956 4.633 -2.292", "Ga 4.797 10.048 -2.428", "Al 7.344 0.786 -2.479", "N 5.469 0.786 -2.598", "N 7.876 10.023 -2.457", "Al -0.281 1.840 -0.872", "Al 2.219 3.567 -0.814", "N 0.299 3.620 -0.810", "N 2.804 1.792 -0.807", "Al -0.229 7.268 -0.867", "Al 2.276 9.093 -0.841", "N 0.372 9.019 -0.946", "N 2.810 7.287 -0.890", "Sc 4.932 1.722 -0.849", "Al 7.381 3.637 -0.818", "N 5.484 3.641 -0.845", "N 7.858 1.812 -0.944", "Al 4.736 7.383 -0.847", "Ga 7.311 9.080 -0.881", "N 5.326 9.142 -0.795", "N 7.967 7.280 -0.821", "Sc 0.288 10.074 0.817", "Al 2.919 0.814 0.835", "N -0.172 1.026 0.809", "N 2.399 10.066 0.780", "Al 0.408 4.532 0.866", "Al 2.896 6.378 0.768", "N -0.129 6.336 0.822", "N 2.388 4.530 0.852", "Al 5.467 10.056 0.855", "Ga 7.962 0.915 0.812", "N 4.827 0.730 0.954", "N 7.413 10.139 0.741", "Sc 5.404 4.589 0.926", "Al 8.053 6.292 0.793", "N 4.792 6.527 0.795", "N 7.537 4.487 0.859", "Al 0.434 7.269 2.380", "Ga 2.987 9.156 2.375", "N -0.207 9.017 2.516", "N 2.301 7.351 2.238", "Al 0.414 1.795 2.410", "Al 2.900 3.518 2.421", "N -0.165 3.608 2.437", "N 2.311 1.719 2.375", "Al 5.457 7.272 2.345", "Sc 7.845 9.122 2.461", "N 5.017 9.127 2.469", "N 7.329 7.155 2.267", "Ga 5.456 1.714 2.473", "Al 8.030 3.551 2.422", "N 4.771 3.499 2.552", "N 7.413 1.758 2.458"]}, "run_times": ["r²SCAN+rVV10 relaxation of the unit cell, with starts or steps proposed by the learned potential PET-MAD, and its Berry phases (4 atoms): 26 s on 8 vCPUs (AMD EPYC).", "r²SCAN+rVV10 relaxations and elastic bands of a clean wall in the DFT code, with starts or steps proposed by the learned potential PET-MAD (60 atoms): 322 s on 8 vCPUs (AMD EPYC).", "r²SCAN+rVV10 single points, with a search for lower electronic states (60 atoms): 61 s on 8 vCPUs (AMD EPYC).", "r²SCAN+rVV10 relaxations of the alloy's two single domains, in the DFT code, with starts or steps proposed by the learned potential PET-MAD (240 atoms): 267 s on 16 vCPUs (AMD EPYC 9R45).", "r²SCAN+rVV10 relaxations of the alloy with the wall at one place, in the DFT code, with starts or steps proposed by the learned potential PET-MAD, 5 runs (240 atoms): 211 to 484 s each on 16 vCPUs (Intel Xeon).", "r²SCAN+rVV10 elastic bands of one step of the wall, in the DFT code, with starts or steps proposed by the learned potential PET-MAD, 3 runs (240 atoms): 1,310 to 2,393 s each on 16 vCPUs (Intel Xeon).", "r²SCAN+rVV10 single points, with a search for lower electronic states (240 atoms): 1,279 s on 16 vCPUs (AMD EPYC).", "r²SCAN relaxation of the unit cell, with starts or steps proposed by the learned potential PET-MAD, and its Berry phases (4 atoms): 22 s on 8 vCPUs (AMD EPYC).", "r²SCAN single points, with a search for lower electronic states (240 atoms): 1,555 s on 16 vCPUs (Intel Xeon).", "PBEsol relaxation of the unit cell, with starts or steps proposed by the learned potential PET-MAD, and its Berry phases (4 atoms): 20 s on 8 vCPUs (AMD EPYC).", "PBEsol single points, with a search for lower electronic states (240 atoms): 590 s on 16 vCPUs (Intel Xeon).", "LDA relaxation of the unit cell, with starts or steps proposed by the learned potential PET-MAD, and its Berry phases (4 atoms): 17 s on 8 vCPUs (AMD EPYC).", "LDA single points, with a search for lower electronic states (240 atoms): 817 s on 16 vCPUs (Intel Xeon).", "HSE06 relaxation of the unit cell, with starts or steps proposed by the learned potential PET-MAD (4 atoms): 19 s on 8 vCPUs (AMD EPYC).", "HSE06 single points, with a search for lower electronic states (240 atoms): 12,705 s on 16 vCPUs (Intel Xeon)."]}